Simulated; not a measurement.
{"formula": "Mg5Ni", "space_group": "C2/m", "property": "relaxed structure and formation energy", "method": {"name": "r²SCAN", "program": "dft", "known_error": "On alloys and other crystals with few anions or none in our tests, it missed measured formation enthalpies by 0.05 eV per atom and volumes by 1.5% on average. Its competing phases and elements may have used any of our builds. Put on one zero, their energies agreed within 0.13 meV per atom in nine of ten, but about one magnetic run in fifty ended in another state."}, "notes": ["A learned potential took the relaxation's first steps, and DFT finished it. No distortion of lower symmetry was looked for, except any that an order of spins or orbitals brings, so the crystal may be unstable against one.", "The hull is built from a list of measured and predicted phases of these elements, in the same method. Most of those were relaxed by a learned potential and then loosely by DFT, which in a few left the potential's cell as it was.", "In our tests the cohesive energies of 22 transition metals missed by 0.4 eV per atom on average, and a compound carries its elements' errors in proportion.", "The states at the Fermi level are averaged over about 0.1 eV.", "A label such as Mg1 counts that element's sites, in the structure's order.", "The formation energy is relative to hcp Mg and ferromagnetic fcc Ni.", "Our list of phases has no other structure of this formula, so none was compared."], "structure": {"cell": {"a": 10.591, "b": 3.218, "c": 7.225, "beta": 110.32}, "sites": [["Mg", "2a", 0, 0, 0], ["Mg", "4i", 0.3361, 0, 0.2067], ["Mg", "4i", 0.3606, 0, 0.6378], ["Ni", "2c", 0, 0, 0.5]], "relaxed_in": "r²SCAN", "before_relaxation": {"source": "a calculated one from the Alexandria database", "space_group": "C2/m", "cell": {"a": 10.717, "b": 3.207, "c": 7.31, "beta": 110.58}, "sites": [["Mg", "2a", 0, 0, 0], ["Mg", "4i", 0.3359, 0, 0.2071], ["Mg", "4i", 0.3615, 0, 0.6378], ["Ni", "2c", 0, 0, 0.5]]}}, "values": {"formation_energy_eV_per_atom": -0.021, "energy_above_hull_meV_per_atom": 40, "cohesive_energy_eV_per_atom": 2.22, "band_gap_eV": 0.0, "states_at_fermi_level_per_eV_per_atom": 0.32, "unenhanced_sommerfeld_coefficient_mJ_per_K2_per_mol_of_atoms": 0.76, "density_g_per_cm3": 2.59, "volume_Å3_per_atom": 19.24, "magnetic_order": "none", "dimensions_of_bonding": 3, "is_polar": false, "nearest_neighbours_Å": {"Mg–Ni": 2.6, "Mg–Mg": 2.97}, "neighbours": {"Mg1": "12 Mg at 2.99 to 3.35 Å", "Mg2": "2 Ni at 2.75 Å and 11 Mg at 3.01 to 3.35 Å", "Mg3": "2 Ni at 2.60 Å (76° apart) and 10 Mg at 2.97 to 3.22 Å", "Ni": "8 Mg (4 at 2.60 and 4 at 2.75 Å) [cube]"}, "shortest_distances_of_other_pairs_Å": {"Ni–Ni": 3.22}, "lowest_mixture_of_other_formulas": [{"formula": "Mg2Ni", "space_group": "P6_222", "share_of_atoms": 0.5, "formation_energy_eV_per_atom": -0.123, "structure_is_from": "the Materials Project"}, {"formula": "Mg", "share_of_atoms": 0.5}], "energy_above_that_mixture_meV_per_atom": 40}, "notes_on_the_results": {"notes": ["The relaxed crystal is itself among the listed phases, one from Alexandria.", "No lower state came from starting with parallel or opposed spins."]}, "run_times": {"relaxation_and_ground_state": ["The learned potential PET-OMat, first guess at the structure, which DFT may not use (6 atoms): 10 s on 4 vCPUs (AMD EPYC).", "r²SCAN single point, 6 runs (6 atoms): from 8 s (288 k-points, light settings) to 18 s (800 k-points) on 4 vCPUs (AMD EPYC), summing to 80 s.", "r²SCAN single point, 4 runs (12 atoms, 144 k-points, spin-polarised, light settings): 6 to 9 s each on 16 vCPUs (AMD EPYC), summing to 30 s.", "r²SCAN relaxation (6 atoms, 400 k-points, 5 steps): 9 s on 16 vCPUs (AMD EPYC).", "r²SCAN single point with band energies (6 atoms, 432 k-points, bands at 516 k-points): 8 s on 16 vCPUs (AMD EPYC).", "Together these used 19 vCPU-minutes."]}}